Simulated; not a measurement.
{"formula": "Ba3Fe2TcO9", "space_group": "P-3m1", "property": "orbital make-up of the electronic states", "method": {"name": "r²SCAN+U (U = 2.5 eV on Fe), with Löwdin's projections of the states", "program": "our DFT code", "known_error": "In our tests on eleven compounds of Cr to Ni, VASP's U, which acts on other orbitals than our DFT code's, gave the d states 1 to 9 points more of the valence edge, in one made the lowest empty state another band's, and moved the d states' centre up by up to 0.4 eV and the anion's p down by up to 0.6 in the five where those were compared, while another choice of orbitals often changes a share by 10 to 60% of itself."}, "notes": ["Our DFT code projects the states on free atoms' orbitals, made orthogonal by Löwdin's method, and our own script averages over energy, so counts and shares are approximate.", "A shell's centre is the mean energy of the middle 80% of its filled states, over all its element's atoms, and its marks are the means around their 10% and 90% points. Its count includes its share of the bonds, so a formally empty shell has one too.", "What a shell has below the lowest energy that is counted, as in the 2s bands of N, O and F, is left out, so its count can be short.", "Energies are from the Fermi level, and states are counted down to −12 eV, or −17 for Ba 5p. A shell may have gaps between its marks, so its centre is a mean and needn't be a level. Weight in a distant band can pull a mark far out, and the centre too.", "The U lowers the filled states of the shell that it acts on and raises the empty ones, so these figures depend on its size.", "Densities of states are of both spins, and are converged to about 5%, except beside narrow peaks and in dips. Those at the Fermi level are averaged over about 0.1 eV, so beside a steep edge they take in its tail.", "The rest of the states lies in shells that aren't named, such as most elements' outer s, or in no orbital, as between the atoms. Most metals' empty p shells aren't projected on, so their neighbours' counts and shares take in part of that weight.", "The empty d shell of Ba is projected on for the shares, and not for the counts.", "The d shell of Ba is wide enough to take in part of the neighbours' states, so its weight at the Fermi level can be too high.", "These states are calculated without spin–orbit coupling, which would split Ba 5p.", "The remaining notes are on the crystal's structure and ground state.", "r²SCAN+U can choose the wrong magnetic order, or give one to a crystal that really has none."], "caution": "The crystal's structure or ground state is in some doubt; see the notes after the results.", "structure": {"cell": {"a": 5.687, "c": 7.001}, "sites": [["Ba", "1a", 0, 0, 0], ["Ba", "2d", "1/3", "2/3", 0.3294], ["Fe", "2d", "1/3", "2/3", 0.8512], ["Tc", "1b", 0, 0, 0.5], ["O", "3e", 0.5, 0, 0], ["O", "6i", 0.1599, 0.8401, 0.6581]], "relaxed_in": "r²SCAN+U (U = 2.5 eV on Fe)", "starting_structure": "a calculated one from the Alexandria database"}, "values": {"filled_shells": {"Ba 5p": {"electrons_per_atom": 5.9, "centre_eV": -11.5, "lower_mark_eV": -11.9, "upper_mark_eV": -9.9}, "Fe 3d": {"electrons_per_atom": 5.7, "centre_eV": -6.35, "lower_mark_eV": -7.6, "upper_mark_eV": -2.4}, "Tc 4d": {"electrons_per_atom": 4.4, "centre_eV": -5.43, "lower_mark_eV": -7.0, "upper_mark_eV": -1.3}, "O 2p": {"electrons_per_atom": 5.1, "centre_eV": -3.36, "lower_mark_eV": -6.3, "upper_mark_eV": -1.7}}, "states_at_the_fermi_level_per_eV_per_atom": 0.29, "mean_states_per_eV_per_atom_in_ranges_from_the_fermi_level": {"−1.5 to 0 eV": 0.12, "−0.3 to 0 eV": 0.22, "0 to 0.3 eV": 0.35, "0 to 1.5 eV": 0.22}, "shares_at_the_fermi_level_percent": {"Tc 4d": 48, "O 2p": 41, "Fe 3d": 4, "Ba 5d": 4, "the rest": 3}, "states_at_the_fermi_level_per_eV_per_atom_of_its_element": {"Ba 5d": 0.057, "Fe 3d": 0.091, "Tc 4d": 2.08, "O 2p": 0.2}}, "ground_state": {"method": "r²SCAN+U", "program": "our DFT code", "energy_above_hull_meV_per_atom": 0, "magnetic_order": "antiferromagnetic"}, "notes_on_the_results": {"notes": ["Within 1.5 eV of the Fermi level the density of states, per eV and atom and averaged over about 0.1 eV, is highest (0.90) at the lower end of that range. Unaveraged, it is under 0.002, as in a gap or a very light band, from about −1.27 to −0.27 eV.", "The remaining notes are on the crystal's structure and ground state.", "The Tc ions lie on a symmetry axis and, by a rough count from the net moment, may have their d level partly filled. Uniform strains that split it led to no clearly lower state, but no run started from a Jahn–Teller distortion that alternates from ion to ion. So r²SCAN+U could have missed a gap that needs such a distortion, or an order of the orbitals or charges.", "The electrons with a U may settle in several states, and this is the lowest that a search found in this cell.", "The ground state's Fermi level lies about 0.2 eV above a gap of about 1.0 eV, with 2 electrons between them for every 30 atoms.", "The crystal comes out as a metal with its U, which suits insulators: a U favours moments, and an order of charges or orbitals that would open a gap can be missed."]}, "run_times": {"this_property": ["Our DFT code, r²SCAN+U single point with density of states, 2 runs (30 atoms, 147 k-points, 845-point k-mesh for the density of states, spin-polarised): 43 s to 1.9 min each on 16 vCPUs.", "Of these, the runs added for the analysis of the shells (methods run: r²SCAN+U) used 11 vCPU-minutes.", "Of these, the runs added for the analysis of the Fermi level (methods run: r²SCAN+U) used 30 vCPU-minutes.", "A calculation may also rest on runs that weren't added for it."]}}